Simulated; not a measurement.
{"material": "amorphous Ge₃₅As₂₄Se₄₁", "family": "selector and phase-change alloys", "design": {"base": "Se", "second": "Ge", "second_percent": 35, "third": "As", "third_percent": 24, "fourth": null, "fourth_percent": 0}, "nominal_atomic_percent": {"As": 24.0, "Ge": 35.0, "Se": 41.0}, "method": "One cell of this glass, which learned potentials quenched from the melt and DFT then relaxed. One cell's values scatter about the glass's. The melts were cooled under a load, which was chosen to bring six trial glasses near their measured densities. So fast a quench leaves more disorder than a real glass has, and the composition may really crystallise or unmix. VASP then calculated the cells in r²SCAN+rVV10 at one k-point, without spin. A cell counts as relaxed if no force is over 0.15 eV/Å. A learned potential proposes how the ions follow a strain or a field, and directions in which it slides are pinned. That can leave one cell's modulus a fifth too high. The moduli are Voigt's averages, an upper bound. Neighbours are counted within 0.4 Å of the sum of their covalent radii but not across four-membered rings, and their means are over the atoms. The mean bond length averages each kind of bond's median. The formation energy is from the elements' crystals and molecules, whose runs had their own cutoff and k-meshes, with no correction. The electrons' responses are plain r²SCAN's. The spectrum is of independent electrons on a finer mesh, with the empty bands raised by HSE06's shift. Tauc's line is fitted where α is 100,000 to 400,000 per cm. The index is at 1550 nm, from that spectrum alone. The index leaves out the defects' absorption, below the Tauc gap or under 0.25 eV in r²SCAN. A nearly gapless cell's index can be a fifth from the others'.", "check_against_measurements": {"summary": "Against measurements on chalcogenide films and glasses, this method's mean error, and its root-mean-square error in a change, were: density 3% low and 4% (32 cases, and 1 with no value); Young's modulus 14% low and 20% (32 cases); index 7% high and 11% (18 cases); dielectric constant κ 4% high and 24% (8 cases, and 2 with no value); Tauc gap 22% low and 29% (27 cases). Over amorphous materials of all sorts, they were 1% high and 2% for 50 bond lengths, and 1% high and 13% for 53 coordination numbers. Between like materials the Tauc gap did no better than predicting no change. There were too few cases to judge dielectric constant κ. No formation energy or thermal conductivity was compared.", "properties": {"density": {"bar": "met", "least_change_taken_as_resolved": "10%"}, "Young's modulus": {"bar": "missed, with an error in a change of 20%, against a bar of 13% and 44% for predicting no change", "least_change_taken_as_resolved": "22%"}, "refractive index": {"bar": "missed, with an error in a change of 11%, against a bar of 3.5% and 22% for predicting no change", "least_change_taken_as_resolved": "13%"}, "mean bond length": {"bar": "missed, with an error in a change of 2.7% among films, against a bar of 2% and 22% for predicting no change", "least_change_taken_as_resolved": "4%"}, "mean coordination number": {"bar": "missed, with an error in a change of 13% (15% among films), against a bar of 10% and 69% for predicting no change", "least_change_taken_as_resolved": "17%"}}, "failed": {"Tauc gap, between like materials": "an error in a change of 29%, against a bar of 9% and 24% for predicting no change"}}, "atoms_in_the_cell": {"As": 24, "Ge": 35, "Se": 41}, "density_g_per_cm3": 4.589, "youngs_modulus_gpa": 27.964, "mean_coordination": 2.96, "mean_bond_length_angstrom": 2.449, "formation_energy_ev_per_atom": -0.08, "static_dielectric_constant": 16.042, "refractive_index": 3.207, "tauc_gap_ev": 1.185, "bulk_modulus_gpa": 17.887, "shear_modulus_gpa": 11.281, "electronic_dielectric_constant": 9.487, "hse06_gap_between_levels_at_gamma_ev": 1.058, "failures": [], "structure_from_the_learned_potential": {"cubic_cell_side_angstrom": 13.939, "positions_angstrom": {"As": [[7.345, 3.06, 4.035], [8.468, 4.83, 5.398], [4.085, 13.115, 8.132], [10.468, 5.41, 4.017], [2.389, 0.954, 1.523], [13.872, 9.546, 5.465], [7.053, 4.073, 13.31], [6.679, 6.32, 4.477], [13.337, 2.556, 13.213], [11.136, 8.348, 9.149], [7.95, 8.015, 3.193], [2.737, 1.167, 7.607], [11.237, 3.778, 13.831], [10.728, 3.16, 11.48], [0.335, 13.494, 1.739], [6.019, 5.886, 9.978], [12.368, 0.973, 0.888], [8.234, 5.251, 1.229], [11.473, 9.519, 4.887], [6.197, 4.783, 2.601], [8.387, 8.789, 7.161], [9.386, 1.119, 11.954], [13.829, 12.273, 7.642], [10.727, 11.75, 5.727]], "Ge": [[12.661, 0.129, 8.993], [11.83, 5.975, 13.057], [12.227, 10.651, 10.096], [10.56, 11.601, 13.815], [8.943, 3.067, 2.168], [3.135, 8.5, 4.158], [1.046, 7.341, 1.623], [5.023, 3.754, 9.299], [10.693, 8.117, 6.72], [4.295, 12.239, 5.829], [7.167, 12.562, 12.898], [8.808, 7.851, 10.009], [3.14, 3.04, 11.604], [5.063, 10.156, 4.777], [8.132, 1.913, 0.03], [5.251, 9.331, 12.124], [8.814, 4.651, 11.67], [4.348, 8.733, 9.218], [1.184, 13.8, 6.183], [12.62, 6.478, 9.37], [4.401, 1.848, 5.952], [4.095, 12.823, 11.427], [12.836, 9.322, 0.188], [2.618, 13.867, 13.207], [12.424, 2.583, 6.89], [11.27, 13.797, 12.922], [1.326, 3.004, 0.772], [5.969, 8.754, 1.868], [7.978, 13.8, 5.799], [9.238, 11.076, 7.645], [7.495, 9.62, 5.007], [11.773, 5.998, 6.062], [1.282, 3.115, 4.535], [0.15, 7.136, 6.108], [2.133, 11.717, 8.641]], "Se": [[1.129, 8.908, 13.646], [13.609, 6.004, 11.489], [3.954, 7.441, 2.152], [11.27, 9.743, 12.321], [12.046, 10.992, 1.675], [10.714, 0.669, 7.885], [0.902, 4.136, 6.534], [5.202, 6.896, 7.981], [12.157, 7.229, 1.17], [2.258, 12.397, 4.609], [5.369, 10.978, 2.544], [6.01, 3.11, 7.204], [2.325, 6.53, 5.257], [9.681, 6.828, 12.321], [7.253, 12.37, 7.637], [4.857, 11.33, 13.335], [0.987, 9.464, 3.239], [0.542, 4.306, 2.616], [5.619, 0.051, 4.734], [13.804, 1.123, 4.668], [11.065, 3.187, 3.315], [0.7, 7.211, 8.433], [2.888, 9.652, 7.591], [11.444, 4.757, 8.101], [8.73, 11.717, 4.321], [9.895, 11.468, 9.885], [5.312, 2.162, 11.043], [6.33, 0.439, 0.452], [3.478, 7.956, 11.306], [8.447, 11.378, 0.757], [3.007, 4.327, 13.607], [6.097, 10.124, 10.035], [2.143, 11.34, 10.931], [1.563, 1.313, 11.514], [12.873, 13.175, 11.254], [6.673, 8.122, 13.584], [3.619, 3.032, 4.075], [0.966, 12.229, 13.779], [2.751, 4.363, 9.67], [8.301, 5.31, 9.324], [13.834, 2.126, 8.866]]}}, "structure_relaxed_by_dft": {"cubic_cell_side_angstrom": 13.997, "positions_angstrom": {"As": [[7.298, 3.225, 4.025], [8.534, 4.931, 5.373], [4.088, 13.253, 8.191], [10.519, 5.4, 3.947], [2.266, 0.833, 1.57], [13.95, 9.607, 5.409], [7.118, 4.121, 13.378], [6.797, 6.54, 4.496], [13.354, 2.415, 13.218], [11.24, 8.32, 9.177], [8.089, 8.206, 3.206], [2.695, 1.179, 7.588], [11.297, 3.743, 13.824], [10.712, 3.071, 11.496], [0.199, 13.454, 1.758], [6.016, 5.883, 10.008], [12.323, 0.923, 0.896], [8.342, 5.296, 1.197], [11.529, 9.665, 5.016], [6.251, 5.01, 2.595], [8.47, 8.938, 7.132], [9.365, 1.053, 12.022], [13.939, 12.276, 7.667], [10.993, 11.894, 5.986]], "Ge": [[12.648, 0.055, 8.978], [11.908, 5.94, 13.033], [12.271, 10.709, 10.165], [10.546, 11.589, 13.862], [8.941, 3.084, 2.178], [2.966, 8.844, 4.114], [1.083, 7.359, 1.714], [5.014, 3.76, 9.298], [10.743, 8.164, 6.767], [4.464, 12.255, 5.935], [7.09, 12.588, 12.996], [8.891, 7.882, 10.011], [3.141, 2.998, 11.645], [5.237, 10.043, 5.046], [8.128, 1.904, 0.043], [5.335, 9.396, 12.268], [8.85, 4.657, 11.686], [4.403, 8.817, 9.311], [1.221, 13.798, 6.157], [12.729, 6.447, 9.319], [4.401, 1.834, 5.958], [4.09, 12.842, 11.58], [12.916, 9.283, 0.168], [2.515, 13.838, 13.295], [12.604, 2.619, 6.827], [11.279, 13.766, 12.957], [1.26, 2.881, 0.745], [5.999, 8.882, 1.975], [8.119, 0.036, 6.017], [9.339, 11.181, 7.762], [7.71, 9.953, 4.982], [11.825, 6.075, 5.978], [1.26, 3.06, 4.475], [0.151, 7.181, 5.986], [2.167, 11.799, 8.743]], "Se": [[1.139, 8.845, 13.672], [13.695, 5.954, 11.449], [3.977, 7.569, 2.218], [11.359, 9.737, 12.365], [12.021, 10.929, 1.64], [10.616, 0.55, 8.026], [0.785, 4.093, 6.473], [5.236, 6.977, 8.036], [12.201, 7.173, 1.1], [2.422, 12.414, 4.673], [5.424, 11.053, 2.743], [5.961, 3.216, 7.168], [2.2, 6.626, 4.932], [9.752, 6.813, 12.334], [7.367, 12.508, 7.79], [4.813, 11.354, 13.52], [0.65, 9.538, 3.047], [0.473, 4.225, 2.549], [5.716, 0.087, 4.849], [13.885, 1.045, 4.6], [11.042, 3.096, 3.394], [0.709, 7.238, 8.337], [2.932, 9.729, 7.689], [11.556, 4.751, 8.01], [9.095, 12.098, 4.46], [9.881, 11.388, 10.06], [5.342, 2.172, 11.048], [6.272, 0.48, 0.428], [3.604, 7.99, 11.409], [8.449, 11.499, 0.828], [2.975, 4.219, 13.682], [6.15, 10.214, 10.164], [2.135, 11.375, 11.034], [1.591, 1.248, 11.499], [12.903, 13.164, 11.269], [6.796, 8.255, 13.743], [3.603, 3.022, 4.065], [0.825, 12.213, 13.817], [2.757, 4.388, 9.739], [8.322, 5.327, 9.343], [13.843, 2.056, 8.886]]}}, "run_times": ["melt and quench on a learned NEP in LAMMPS, and an anneal on PET-MAD-S 1.6, 6 runs (100 atoms): 1,101 to 1,367 s each on 4 vCPUs (AMD EPYC).", "r²SCAN+rVV10 relaxation in VASP, 6 runs (100 atoms): 531 to 1,602 s each on 16 vCPUs (AMD EPYC, Intel Xeon).", "r²SCAN response to a field in VASP, 4 runs (100 atoms): 1,903 to 8,130 s each on 16 vCPUs (AMD EPYC).", "r²SCAN+rVV10 force constants in VASP, 3 runs (100 atoms): 589 to 671 s each on 16 vCPUs (AMD EPYC).", "r²SCAN+rVV10 elastic constants in VASP, 6 runs (100 atoms): 697 to 1,219 s each on 16 vCPUs (AMD EPYC, Intel Xeon).", "HSE06 levels in VASP, 4 runs (100 atoms): 166 to 264 s each on 16 vCPUs (AMD EPYC).", "r²SCAN optical spectrum in VASP, 4 runs (100 atoms): 421 to 676 s each on 16 vCPUs (AMD EPYC, Intel Xeon).", "r²SCAN+rVV10 force constants in VASP, with no result: 452 s on 16 vCPUs (AMD EPYC)."]}